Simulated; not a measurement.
{"formula": "Li2BaCu2P2", "space_group": "R-3m", "property": "relaxed structure and formation energy", "method": {"name": "r²SCAN", "program": "dft", "known_error": "On compounds other than oxides and halides in our tests, it missed measured formation enthalpies by 0.06 eV per atom and volumes by 1.6% on average. Its competing phases and elements may have used any of our builds. Put on one zero, their energies agreed within 0.13 meV per atom in nine of ten, but about one magnetic run in fifty ended in another state."}, "notes": ["A learned potential took the relaxation's first steps, and DFT finished it. No distortion of lower symmetry was looked for, except any that an order of spins or orbitals brings, so the crystal may be unstable against one.", "The hull is built from a list of measured and predicted phases of these elements, in the same method. Most of those were relaxed by a learned potential and then loosely by DFT, which in a few left the potential's cell as it was.", "In our tests the cohesive energies of 22 transition metals missed by 0.4 eV per atom on average, and a compound carries its elements' errors in proportion.", "The states at the Fermi level are averaged over about 0.1 eV.", "The formation energy is relative to bcc Li, bcc Ba, fcc Cu and black P (measured enthalpies usually start from red P or else from white P, which lies higher).", "Our list of phases has no other structure of this formula, so none was compared."], "values": {"formation_energy_eV_per_atom": -0.757, "energy_above_hull_meV_per_atom": 0, "cohesive_energy_eV_per_atom": 3.58, "band_gap_eV": 0.0, "states_at_fermi_level_per_eV_per_atom": 0.15, "unenhanced_sommerfeld_coefficient_mJ_per_K2_per_mol_of_atoms": 0.36, "density_g_per_cm3": 4.64, "volume_Å3_per_atom": 17.39, "magnetic_order": "none", "dimensions_of_bonding": 3, "is_polar": false, "nearest_neighbours_Å": {"Cu–P": 2.37, "Li–P": 2.57, "Ba–P": 3.31}, "neighbours": {"Li": "4 P (1 at 2.57 and 3 at 2.64 Å) and 3 Cu at 2.58 Å [LiP₄ tetrahedron, angles 101 to 117°]", "Ba": "6 P at 3.31 Å [BaP₆ octahedron, angles 76 to 104°]", "Cu": "3 P at 2.37 Å and 3 Li at 2.58 Å", "P": "3 Cu at 2.37 Å, 4 Li (1 at 2.57 and 3 at 2.64 Å) and 3 Ba at 3.31 Å"}, "shortest_distances_of_other_pairs_Å": {"Li–Li": 2.73, "Ba–Cu": 3.42, "Cu–Cu": 3.44, "Li–Ba": 3.51}, "lowest_mixture_of_other_formulas": [{"formula": "Li2CuP", "space_group": "P6_3/mmc", "share_of_atoms": 0.571, "formation_energy_eV_per_atom": -0.636, "structure_is_from": "the Materials Project"}, {"formula": "BaCuP", "space_group": "P6_3/mmc", "share_of_atoms": 0.429, "formation_energy_eV_per_atom": -0.886, "structure_is_from": "the Materials Project"}], "energy_above_that_mixture_meV_per_atom": -14}, "structure": {"cell": {"a": 4.09, "c": 25.208}, "sites": [["Li", "6c", 0, 0, 0.1394], ["Ba", "3a", 0, 0, 0], ["Cu", "6c", 0, 0, 0.4317], ["P", "6c", 0, 0, 0.2412]], "relaxed_in": "r²SCAN", "before_relaxation": {"source": "a guess, made by putting other elements into another crystal's structure, and relaxing or resizing it with learned potentials", "space_group": "R-3m", "cell": {"a": 4.075, "c": 25.309}, "sites": [["Li", "6c", 0, 0, 0.1398], ["Ba", "3a", 0, 0, 0], ["Cu", "6c", 0, 0, 0.4312], ["P", "6c", 0, 0, 0.2412]]}}, "notes_on_the_results": {"notes": ["Through its 4 P, Li shares a face with 1 Ba, edges with 3 Li and 3 Cu, and corners with 6 Li (Li–P–Li 101°), 9 Ba and 6 Cu. Through its 6 P, Ba shares faces with 2 Li, edges with 6 Ba and 6 Cu, and corners with 18 Li and 6 Cu. Through its 3 P, Cu shares edges with 3 Li and 3 Ba, and corners with 6 Li, 3 Ba and 6 Cu (Cu–P–Cu 120°).", "The relaxed crystal is itself among the listed phases, one built by analogy with a form of Li₂SrCu₂P₂.", "No moments survive from a start with parallel spins.", "It has no gap, as the valence and conduction bands overlap, by at least 0.64 eV."]}, "run_times": {"relaxation_and_ground_state": ["The learned potential PET-MAD, first guess at the structure, which DFT may not use (7 atoms): 12 s on 4 vCPUs (AMD EPYC).", "r²SCAN single point, 4 runs (7 atoms): from 8 s (100 k-points, spin-polarised) to 17 s (800 k-points) on 4 vCPUs (Intel Xeon), summing to 44 s.", "r²SCAN relaxation (7 atoms, 392 k-points, 6 steps): 20 s on 4 vCPUs (Intel Xeon).", "r²SCAN single point with band energies, 3 runs (7 atoms, 400 k-points): from 8 s (bands at 16 k-points) to 18 s (bands at 213 k-points) on 4 vCPUs (Intel Xeon), summing to 34 s.", "r²SCAN single point with band energies (7 atoms, 400 k-points, bands at 610 k-points): 13 s on 16 vCPUs (Intel Xeon).", "Together these used 11 vCPU-minutes."]}}